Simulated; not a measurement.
{"formula": "Zn3(BO3)2", "space_group": "P-1", "property": "Seebeck coefficient against doping and temperature", "of": {"carriers": "electrons"}, "method": {"name": "Boltzmann equation at a constant relaxation time, on r²SCAN's bands with spin–orbit coupling", "program": "The DFT code and BoltzTraP2 26.3.1", "known_error": "In our only tests with gaps over 1 eV in r²SCAN, on three oxides and TiCoSb, whose gaps reach 2.2 eV, it fell short of all 14 measured coefficients, typically by a third. Our checks add no k-points between the lines that a note describes, so a value can occasionally be off by several times what they show, above all where many bands cross near an edge, as in a supercell."}, "notes": ["Each mass is that of one parabolic band with as many electrons and the same conductivity or Seebeck coefficient.", "The values without an axis are for grains of all orientations side by side. In so low a symmetry the axes are the conductivity's principal ones, which are found anew at each doping and temperature.", "While one sign of carrier conducts, the coefficient depends on how the relaxation time changes with energy, and not on its length. The second set of values has scattering in proportion to the density of states, which in doped crystals missed measurements by more, nearly always falling short, and sometimes had the wrong sign.", "The highest power factor is sought among the dopings of 10¹⁷ to 10²¹ per cm³ that give the coefficient the carriers' own sign, and leave the Fermi level within 0.5 eV of the gap.", "Doping only moves the Fermi level in the static crystal's bands, which is crude at 10²¹ per cm³. Phonon drag and polarons are left out, and whether the crystal can be so doped or so heated isn't calculated.", "The remaining notes are on the crystal's structure and ground state.", "The gap in r²SCAN is typically 20 to 30% too narrow, by our tests."], "caution": "Some of these results are doubtful; see the notes after them.", "structure": {"cell": {"a": 6.292, "b": 8.234, "c": 10.016, "alpha": 90.16, "beta": 90.25, "gamma": 73.27}, "sites": [["Zn", "2i", 0.0151, 0.2885, 0.4186], ["Zn", "2i", 0.1083, 0.0665, 0.1566], ["Zn", "2i", 0.2227, 0.1054, 0.6767], ["Zn", "2i", 0.2498, 0.4006, 0.076], ["Zn", "2i", 0.4389, 0.7171, 0.1782], ["Zn", "2i", 0.4806, 0.7221, 0.6605], ["B", "2i", 0.1572, 0.577, 0.326], ["B", "2i", 0.1829, 0.5867, 0.8247], ["B", "2i", 0.3391, 0.9006, 0.9164], ["B", "2i", 0.3354, 0.9324, 0.4131], ["O", "2i", 0.0031, 0.3081, 0.1156], ["O", "2i", 0.0257, 0.7162, 0.3915], ["O", "2i", 0.1691, 0.0088, 0.8442], ["O", "2i", 0.1813, 0.0631, 0.3497], ["O", "2i", 0.2199, 0.5932, 0.1966], ["O", "2i", 0.2288, 0.4225, 0.3894], ["O", "2i", 0.2401, 0.6161, 0.6965], ["O", "2i", 0.3053, 0.4478, 0.8945], ["O", "2i", 0.3296, 0.9042, 0.0535], ["O", "2i", 0.3273, 0.9138, 0.5495], ["O", "2i", 0.4903, 0.2136, 0.1488], ["O", "2i", 0.498, 0.1787, 0.6597]], "relaxed_in": "r²SCAN", "starting_structure": "a calculated one from the Materials Project"}, "values": {"net_doping_per_cm3": [1e+18, 1e+19, 1e+20, 1e+21], "seebeck_coefficient_microvolt_per_K": {"300 K": [-391, -201, -62, null], "600 K": [-481, -286, -115, null], "900 K": [-535, -338, -156, null]}, "seebeck_coefficient_with_scattering_by_density_of_states_microvolt_per_K": {"300 K": [-346, -161, -40, null], "600 K": [-434, -241, -80, null], "900 K": [-486, -290, -114, null]}, "seebeck_coefficient_by_axis_microvolt_per_K": {"best conducting": {"300 K": [-390, -201, -62, null], "600 K": [-480, -285, -115, null], "900 K": [-534, -337, -156, null]}, "second": {"300 K": [-391, -201, -63, null], "600 K": [-482, -287, -116, null], "900 K": [-536, -339, -157, null]}, "third": {"300 K": [-391, -202, -62, null], "600 K": [-481, -286, -115, null], "900 K": [-534, -338, -156, null]}}, "conductivity_over_relaxation_time_1e18_per_ohm_m_s": {"300 K": [0.062, 0.61, 5.9, null], "600 K": [0.06, 0.6, 5.8, null], "900 K": [0.059, 0.58, 5.7, null]}, "conductivity_over_relaxation_time_by_axis_1e18_per_ohm_m_s": {"best conducting": {"300 K": [0.063, 0.63, 6.0, null], "600 K": [0.061, 0.61, 5.9, null], "900 K": [0.06, 0.59, 5.8, null]}, "second": {"300 K": [0.061, 0.61, 5.9, null], "600 K": [0.06, 0.59, 5.8, null], "900 K": [0.058, 0.58, 5.7, null]}, "third": {"300 K": [0.061, 0.6, 5.8, null], "600 K": [0.059, 0.59, 5.7, null], "900 K": [0.058, 0.58, 5.6, null]}}, "fermi_level_above_the_conduction_band_bottom_eV": {"300 K": [-0.05, 0.02, 0.17, null], "600 K": [-0.16, -0.03, 0.15, null], "900 K": [-0.29, -0.1, 0.13, null]}, "conductivity_mass_in_electron_masses": {"300 K": [0.46, 0.46, 0.48, null], "600 K": [0.47, 0.47, 0.49, null], "900 K": [0.48, 0.48, 0.49, null]}, "seebeck_mass_in_electron_masses": {"300 K": [0.45, 0.45, 0.46, null], "600 K": [0.45, 0.45, 0.46, null], "900 K": [0.46, 0.46, 0.46, null]}, "highest_power_factor_over_relaxation_time_1e10_W_per_m_K2_s": {"300 K": 2.8, "600 K": 7.8, "900 K": 14}, "doping_at_that_power_factor_per_cm3": {"300 K": 3e+19, "600 K": 8e+19, "900 K": 1e+20}, "seebeck_coefficient_at_that_power_factor_microvolt_per_K": {"300 K": -130, "600 K": -132, "900 K": -133}, "gap_of_these_bands_eV": 3.47}, "ground_state": {"method": "r²SCAN", "program": "dft", "energy_above_hull_meV_per_atom": 25, "magnetic_order": "none"}, "notes_on_the_results": {"notes": ["The bands have a gap of 3.47 eV, against a gap of 3.47 eV without spin–orbit coupling.", "Within 0.3 eV of their bottom, the conduction bands have minima at Γ (one valley).", "The sums count the calculated bands' states within 1.2 eV of the band edges, with BoltzTraP2's limit on the Fermi function's argument (fd._FD_XMAX) set to 60. For the second set, our script finds the mean squared velocity at each energy in bins of 0.005 meV, on up to eight randomly shifted k-meshes.", "BoltzTraP2 interpolated the bands from 1,652 k-points that symmetry leaves distinct, and misses further points near the edges by about 1 meV. The crystal's lattice planes lie up to 10.0 Å apart, so each k-point near a band edge was put on a line of 16 across the zone, at right angles to those planes. As a check, the sums were repeated with lines of half as many, and with a Fourier series that is smoother from one line to the next, each time with other random shifts. That changes the given tables of Seebeck coefficients and conductivities by 2% or less, with a coefficient's size taken as at least 86 μV/K and at most 500.", "A null Seebeck coefficient at one doping is where the Fermi level would lie over 0.5 eV beyond the gap, which wasn't calculated."]}, "run_times": {"this_property": ["r²SCAN+SOC single point with band energies, 5 runs (44 atoms, 24 k-points): from 74 s (bands at 42 k-points) to 1.7 min (bands at 91 k-points) on 16 vCPUs (AMD EPYC), summing to 7.3 min.", "r²SCAN+SOC single point with band energies, 10 runs (44 atoms, 24 k-points): from 2.5 min to 11 min (both of those: bands at 130 k-points) on 16 vCPUs (Intel Xeon), summing to 54 min.", "BoltzTraP2, band interpolation and Boltzmann transport, 3 runs (44 atoms, 21 bands): from 26 s (828 irreducible k-points) to 40 s (1,652 irreducible k-points) on 4 vCPUs (Intel Xeon), summing to 1.8 min.", "BoltzTraP2, band interpolation and search for valleys (44 atoms, 21 bands, 354 irreducible k-points): 3 s on 4 vCPUs (Intel Xeon).", "Together these used 17 vCPU-hours."]}}